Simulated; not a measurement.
{"formula": "CaScCr2O8", "space_group": "I-4m2", "property": "band gap", "method": {"name": "HSE06, without phonons or spin–orbit coupling", "program": "dft", "known_error": "In our tests on 44 magnetic insulators of 3d metals, HSE06 missed the measured gap, mostly an edge of absorption, by 0.7 eV on average, and was usually too wide."}, "notes": ["The least direct gap is taken within one spin.", "HSE06 can hold up moments and open a false gap in a compound that is really a metal, as many with one d electron or a mixed valence are.", "Coordinates of k are in the reciprocal axes of the conventional cell.", "The remaining notes are on the crystal's structure and ground state.", "r²SCAN+U can choose the wrong magnetic order, or give one to a crystal that really has none."], "caution": "The crystal's structure or ground state is in some doubt; see the notes after the results.", "structure": {"cell": {"a": 6.96, "c": 6.132}, "sites": [["Ca", "2a", 0, 0, 0], ["Sc", "2c", 0, 0.5, 0.25], ["Cr", "2b", 0, 0, 0.5], ["Cr", "2d", 0, 0.5, 0.75], ["O", "8i", 0.1971, 0, 0.6639], ["O", "8i", 0.3197, 0, 0.0796]], "relaxed_in": "r²SCAN+U (U = 1 eV on Cr)", "starting_structure": "a calculated one from the Alexandria database"}, "values": {"band_gap_eV": 1.41, "gap_type": "indirect", "valence_top_at": "zone-boundary point k = (0.5, 0.5, 0.5)", "conduction_bottom_at": "Γ", "least_direct_gap_eV": 1.48, "least_direct_gap_at": "Γ", "sizes_of_the_largest_moments_within_atomic_spheres_μB": {"Cr": 0.78}}, "ground_state": {"method": "r²SCAN+U", "program": "dft", "energy_above_hull_meV_per_atom": 75, "band_gap_eV": 0.0, "magnetic_order": "ferromagnetic", "kind_of_order_is_decided_in_this_method": false}, "notes_on_the_results": {"notes": ["Both edges belong to the majority spin.", "The structure was relaxed as a metal's, since r²SCAN+U leaves it no gap.", "The remaining notes are on the crystal's structure and ground state.", "The magnetic order is undecided, since the lowest states are too close to rank with confidence.", "The Cr ions lie on a symmetry axis and, by a rough count from the net moment, may have their d level partly filled. Uniform strains that split it led to no clearly lower state, but no run started from a Jahn–Teller distortion that alternates from ion to ion. So r²SCAN+U could have missed a gap that needs such a distortion, or an order of the orbitals or charges.", "The ground state's Fermi level lies about 0.2 eV above a gap of about 1.7 eV, with 1 electron between them for every 12 atoms.", "The crystal comes out as a metal with its U, which suits insulators: a U favours moments, and an order of charges or orbitals that would open a gap can be missed."]}, "run_times": {"this_property": ["HSE06 single point with band energies, 2 runs (12 atoms, 5×5×5 k-mesh, spin-polarised): 37 s (bands at 3 k-points) and 59 s (bands at 6 k-points) on 16 vCPUs (AMD EPYC)."]}}